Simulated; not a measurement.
{"formula": "Na3Ce3TiS8", "space_group": "R-3m", "property": "magnetic ground state among collinear orders", "method": {"name": "r²SCAN", "program": "dft", "known_error": "On compounds of Ce, Yb and the actinides in our tests, it told rightly whether a magnet has a net moment or is an antiferromagnet in 29 of 41, and gave moments to 30 of 43 that have no magnetic order. Its competing phases and elements may have used any of our builds. Put on one zero, their energies agreed within 0.13 meV per atom in nine of ten, but about one magnetic run in fifty ended in another state."}, "notes": ["The moments are spins alone, and a site's is that within a sphere whose radius is about 0.4 of its atom's shortest bond.", "The polarisation is averaged over about 0.1 eV.", "r²SCAN leaves the 4f electron of trivalent Ce at the Fermi level, which can make an insulator a metal. A partly filled 4f shell has several states in r²SCAN, and a calculation can end in one that is up to 0.1 eV per atom above the lowest.", "r²SCAN can give a metal moments that are too large, or that the real one lacks, and can choose the wrong order.", "The moment on Ce is the spin alone, without the orbital moment, which opposes the spin and is usually larger."], "caution": "Some of these results are doubtful; see the notes after them.", "structure": {"cell": {"a": 8.072, "c": 19.891}, "sites": [["Na", "9d", 0.5, 0, 0.5], ["Ce", "9e", 0.5, 0, 0], ["Ti", "3a", 0, 0, 0], ["S", "6c", 0, 0, 0.2535], ["S", "18h", 0.1479, 0.8521, 0.0712]], "relaxed_in": "r²SCAN", "starting_structure": "a calculated one from the Alexandria database"}, "values": {"magnetic_order": "ferromagnetic", "kind_of_order_is_decided_in_this_method": false, "net_moment_μB_per_formula_unit": 3.0, "magnetisation_T": 0.093, "site_moments_μB": {"Ce": 0.95, "Ti": 0.1}, "spin_polarisation_at_fermi_level_percent": 99, "whole_band_gap_of_the_insulating_spin_eV": 1.99, "list_of_orders": [{"order": "parallel spins with another filling of the orbitals", "energy_meV_per_magnetic_atom": -118}, {"order": "spins opposed in 2/3 of the Ce–Ce pairs at 4.04 Å and 2/3 at 7.03 Å", "energy_meV_per_magnetic_atom": -116}, {"order": "parallel spins", "energy_meV_per_magnetic_atom": 0}, {"order": "spins opposed in none of the Ce–Ce pairs at 4.04 Å and all at 7.03 Å", "energy_meV_per_magnetic_atom": 50}]}, "ground_state": {"method": "r²SCAN", "program": "dft", "energy_above_hull_meV_per_atom": 41}, "notes_on_the_results": {"notes": ["By their coarse meshes of k-points, the list's energies can be several meV off.", "The magnetic order is undecided, since the states that were compared may fill their orbitals differently. The values are for the one that ends lowest.", "This is the lowest state found from seven collinear starts. The list's distances and energies, per Ce, are from rougher runs with fewer k-points, on the structure relaxed from parallel spins. With the two compared states relaxed and with the full k-points, the best other state lies 16.3 meV per Ce higher. The list leaves out further states, from −88 up.", "The rougher runs and the final ones disagree by far more than their k-points explain, so they probably reached different fillings of the orbitals. So the differences from parallel spins in the list aren't couplings of the spins, and the order is in doubt.", "It is a half-metal, with its gap in the minority spin."]}}